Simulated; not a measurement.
{"formula": "Hf2Ir5Ga", "space_group": "Pbam", "property": "Mössbauer parameters", "of": {"nucleus": "193Ir"}, "method": {"name": "r²SCAN", "program": "dft", "known_error": "These runs use's own PAW data, which differ from the ground state's."}, "notes": ["Spin–orbit coupling is left out, which can move the gradients at and beside Hf and Ir. In our tests it moved some heavy elements' by next to nothing, and Bi's in Bi₂Se₃ by over half.", "The line was fitted to shifts from −2.26 to +0.26 mm/s, so one outside that range may be further off."], "values": {"sites": {"Ir1": {"isomer_shift_mm_per_s": 0.27, "quadrupole_splitting_mm_per_s": 1.99, "Vzz_1e21_V_per_m2": 12.9, "asymmetry": 0.11, "Vzz_axis": "at 59° to its shortest bond (to Ir)"}, "Ir2": {"isomer_shift_mm_per_s": 0.03, "quadrupole_splitting_mm_per_s": 2.0, "Vzz_1e21_V_per_m2": 12.9, "asymmetry": 0.15, "Vzz_axis": "at 50° to its shortest bond (to Ga)"}, "Ir3": {"isomer_shift_mm_per_s": 0.38, "quadrupole_splitting_mm_per_s": -1.09, "Vzz_1e21_V_per_m2": -7.05, "asymmetry": 0.14, "Vzz_axis": "at 71° to its shortest bond (to Hf)"}}, "mean_isomer_shift_mm_per_s": 0.22}, "structure": {"cell": {"a": 5.537, "b": 11.006, "c": 4.043}, "sites": [["Hf", "4g", 0.2001, 0.1361, 0], ["Ir", "2b", 0, 0, 0.5], ["Ir", "4g", 0.2021, 0.3864, 0], ["Ir", "4h", 0.0474, 0.7524, 0.5], ["Ga", "2d", 0, 0.5, 0.5]], "relaxed_in": "r²SCAN", "starting_structure": "a guess, made by putting other elements into another crystal's structure, and relaxing or resizing it with learned potentials"}, "ground_state": {"method": "r²SCAN", "program": "dft", "energy_above_hull_meV_per_atom": 0, "magnetic_order": "none"}, "notes_on_the_results": {"notes": ["The parameters are for atoms at rest. Velocities are for the γ ray of 73 keV. The splitting has the sign of eQVzz, for the ground level's tabulated quadrupole moment Q of +751 mb (Stone, IAEA, INDC(NDS)-0833, 2021). A site's number counts its element's sites in the structure's order.", "By Löwdin's projections in the DFT code, Ir1's d orbitals hold 8.00 electrons, and dxy + dx²−y² − (dxz + dyz)/2 − dz² is −0.12, with z along the axis of Vzz; Ir2's d orbitals hold 8.00 electrons, and dxy + dx²−y² − (dxz + dyz)/2 − dz² is −0.01, with z along the axis of Vzz; Ir3's d orbitals hold 7.96 electrons, and dxy + dx²−y² − (dxz + dyz)/2 − dz² is +0.04, with z along the axis of Vzz. These counts move charge from anions to cations, so they compare only between sites with like neighbours, and to about 0.03 electron. A positive imbalance makes Vzz more positive, but uneven p orbitals, which aren't counted, often outweigh it.", "The isomer shift is against Ir metal, from the density at the nucleus by a straight line that is fitted to the measured shifts of 7 sites. So few sites make the known error itself unsure, and five of them are complex ions, which we calculated in salts of our own choice."]}, "run_times": {"this_property": ["r²SCAN single point with electric field gradients (16 atoms, 704 k-points): 3.6 min on 4 vCPUs (Intel Xeon).", "r²SCAN single point with electric field gradients on a coarser k-mesh as a check (16 atoms, 378 k-points): 58 s on 4 vCPUs (Intel Xeon).", "r²SCAN single point (16 atoms, 378 k-points): 25 s on 16 vCPUs (AMD EPYC).", "Together these used 25 vCPU-minutes."]}}